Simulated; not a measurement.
{"formula": "Fe2Pt", "space_group": "Immm", "property": "relaxed structure and formation energy", "method": {"name": "r²SCAN", "program": "dft", "known_error": "On magnetic metals in our tests, it missed measured formation enthalpies by 0.08 eV per atom and volumes by 2% on average. Its competing phases and elements may have used any of our builds. Put on one zero, their energies agreed within 0.13 meV per atom in nine of ten, but about one magnetic run in fifty ended in another state."}, "notes": ["A learned potential took the relaxation's first steps, and DFT finished it. No distortion of lower symmetry was looked for, except any that an order of spins or orbitals brings, so the crystal may be unstable against one.", "The values with spin–orbit coupling rest on a further run, with no atom moved and the spins started along c. All the others leave it out.", "The hull is built from a list of measured and predicted phases of these elements, in the same method. Most of those were relaxed by a learned potential and then loosely by DFT, which in a few left the potential's cell as it was.", "In our tests the cohesive energies of 22 transition metals missed by 0.4 eV per atom on average, and a compound carries its elements' errors in proportion.", "The states at the Fermi level are averaged over about 0.1 eV.", "The formation energy is relative to ferromagnetic bcc Fe and fcc Pt.", "r²SCAN puts the magnetic metals Cr, Fe and Co too low in energy beside many of their compounds, so one that has been made can seem unstable, most of all where that element is among its competing phases. In our tests, the formation energies of CoSb, Co₂P, Zr₂Co, HfCo₂, FeGe, FeSi and Cr₃Si lay about 0.1 to 0.2 eV per atom above measured ones, but those of Pt's alloys with Cr or Fe (CrPt₃, FePt, FePt₃ and Fe₃Pt) lay about as far below.", "r²SCAN can give a metal moments that are too large, or that the real one lacks, and can choose the wrong order."], "values": {"formation_energy_eV_per_atom": -0.22, "energy_above_hull_meV_per_atom": 32, "cohesive_energy_eV_per_atom": 5.22, "band_gap_eV": 0.0, "states_at_fermi_level_per_eV_per_atom": 0.55, "unenhanced_sommerfeld_coefficient_mJ_per_K2_per_mol_of_atoms": 1.31, "density_g_per_cm3": 12.71, "volume_Å3_per_atom": 13.36, "magnetic_order": "ferromagnetic", "kind_of_order_is_decided_in_this_method": true, "net_moment_μB_per_formula_unit": 6.46, "formation_energy_with_spin_orbit_eV_per_atom": -0.212, "band_gap_with_spin_orbit_eV": 0.0, "states_at_fermi_level_with_spin_orbit_per_eV_per_atom": 0.57, "dimensions_of_bonding": 3, "is_polar": false, "nearest_neighbours_Å": {"Fe–Fe": 2.55, "Fe–Pt": 2.64}, "neighbours": {"Fe": "7 Fe (4 at 2.55, 2 at 2.75 and 1 at 2.99 Å) and 5 Pt (4 at 2.64 and 1 at 2.84 Å)", "Pt": "10 Fe (8 at 2.64 and 2 at 2.84 Å) and 2 Pt at 2.75 Å [cuboctahedron]"}, "lowest_mixture_of_other_formulas": [{"formula": "Fe3Pt", "space_group": "Pm-3n", "share_of_atoms": 0.667, "formation_energy_eV_per_atom": -0.207, "structure_is_from": "Alexandria"}, {"formula": "FePt", "space_group": "P4/mmm", "share_of_atoms": 0.333, "formation_energy_eV_per_atom": -0.341, "structure_is_from": "the Materials Project"}], "energy_above_that_mixture_meV_per_atom": 32}, "structure": {"cell": {"a": 2.753, "b": 3.356, "c": 8.675}, "sites": [["Fe", "4i", 0, 0, 0.3275], ["Pt", "2a", 0, 0, 0]], "relaxed_in": "r²SCAN", "before_relaxation": {"source": "a calculated one from the Alexandria database", "space_group": "Immm", "cell": {"a": 2.721, "b": 3.549, "c": 8.345}, "sites": [["Fe", "4i", 0, 0, 0.3285], ["Pt", "2a", 0, 0, 0]]}}, "notes_on_the_results": {"notes": ["The Fe₃Pt in the mixture lies 52 meV per atom below a measured form, which is in space group Pm-3m (COD 1523353).", "Another structure of this formula, one from Alexandria in space group I4_1/amd, lies 3 meV per atom above the crystal, which counts as a tie, and has nearly the same volume."]}, "run_times": {"relaxation_and_ground_state": ["The learned potential PET-OMat, first guess at the structure, which DFT may not use (3 atoms): 10 s on 4 vCPUs (AMD EPYC).", "r²SCAN single point, 15 runs: from 5 s (3 atoms, 240 k-points, spin-polarised) to 27 s (6 atoms, 1,056 k-points, spin-polarised) on 4 vCPUs (AMD EPYC), summing to 3.6 min.", "r²SCAN single point (12 atoms, 288 k-points, spin-polarised, light settings): 5 s on 16 vCPUs (AMD EPYC).", "r²SCAN relaxation, 3 runs (3 atoms, spin-polarised): from 21 s to 31 s (both of those: 1,125 k-points, 7 steps) on 4 vCPUs (AMD EPYC), summing to 73 s.", "r²SCAN relaxation, 6 runs (spin-polarised): from 10 s (6 atoms, 480 k-points, 2 steps) to 23 s (6 atoms, 1,056 k-points, 7 steps) on 16 vCPUs, summing to 1.8 min.", "r²SCAN single point with band energies (3 atoms, 5,400 k-points, bands at 811 k-points, spin-polarised): 16 s on 16 vCPUs (AMD EPYC).", "r²SCAN single point with density of states (3 atoms, 3,969 k-points, spin-polarised): 14 s on 16 vCPUs (AMD EPYC).", "r²SCAN+SOC single point with density of states (3 atoms, 3,969 k-points): 17 s on 16 vCPUs (AMD EPYC).", "Together these used 62 vCPU-minutes."]}}